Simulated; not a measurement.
{"formula": "CuSb3(PO4)6", "space_group": "R3", "property": "effective masses", "method": {"name": "r²SCAN without spin–orbit coupling or phonons, as the bare bands' conductivity masses, averaged over each edge's carriers at 300 K", "program": "The DFT code and BoltzTraP2 26.3.1"}, "notes": ["A carrier's mass is the harmonic mean over directions.", "The distance to the next band is the least at one k-point, among the states within 0.1 eV of the edge.", "A density-of-states mass is that of one band with both spins which would hold as many carriers.", "The moments are held in their order, which a real crystal may have lost at 300 K. Another order, even of nearly the same energy, can halve or double a heavy mass.", "Values are capped at 50 mₑ. A heavier mass is only rough, and the interpolation's noise can make it far too light.", "Coordinates of k are in the reciprocal axes of the conventional cell.", "The remaining notes are on the crystal's structure and ground state.", "r²SCAN can choose the wrong magnetic order, or give one to a crystal that really has none."], "caution": "Some of these results are doubtful; see the notes after them.", "structure": {"cell": {"a": 8.249, "c": 22.211}, "sites": [["Cu", "3a", 0, 0, 0.0042], ["Sb", "3a", 0, 0, 0.213], ["Sb", "3a", 0, 0, 0.498], ["Sb", "3a", 0, 0, 0.7059], ["P", "9b", 0.0036, 0.2839, 0.1026], ["P", "9b", 0.0052, 0.7126, 0.6065], ["O", "9b", 0.0849, 0.2223, 0.7563], ["O", "9b", 0.0005, 0.8019, 0.5456], ["O", "9b", -0.0335, 0.7989, 0.2668], ["O", "9b", 0.0887, 0.2221, 0.0544], ["O", "9b", 0.1439, 0.4616, 0.8309], ["O", "9b", 0.1963, 0.7526, 0.322], ["O", "9b", 0.1311, 0.4969, 0.1114], ["O", "9b", 0.2011, 0.7589, 0.6198]], "relaxed_in": "r²SCAN", "starting_structure": "a calculated one from the Materials Project"}, "values": {"electron_mass_mₑ": "over 50", "electron_masses_by_direction_mₑ": {"in the ab plane": "over 50", "along c": 48}, "electron_density_of_states_mass_mₑ": 19, "effective_density_of_conduction_states_at_300_K_per_cm3": 2.1e+21, "conduction_bottom_at": "zone-boundary point k = (0, 0.5, 1)", "distance_to_the_next_conduction_band_of_its_spin_eV": 0.0, "distance_to_the_conduction_bottom_of_the_other_spin_eV": 2.08, "hole_mass_mₑ": 20, "hole_masses_by_direction_mₑ": {"in the ab plane": 24, "along c": 16}, "hole_density_of_states_mass_mₑ": 12, "effective_density_of_valence_states_at_300_K_per_cm3": 9.9e+20, "valence_top_at": "zone-boundary point k = (0, 0.5, 1)", "distance_to_the_next_valence_band_of_its_spin_eV": 0.0, "distance_to_the_valence_top_of_the_other_spin_eV": 0.08}, "ground_state": {"method": "r²SCAN", "program": "dft", "energy_above_hull_meV_per_atom": 0, "magnetic_order": "ferromagnetic", "kind_of_order_is_decided_in_this_method": false}, "notes_on_the_results": {"notes": ["Electrons, whose edge lies at the zone-boundary point k = (0, 0.5, 1): 180 mₑ in the ab plane and 47.7 along c, with a harmonic mean of 93. Their density-of-states mass, that of one band with both spins which would hold as many carriers as all their valleys do, is 19.4 mₑ. At the edge's own wavevector, the next band of its spin lies 0.04 eV higher. Among the states within 0.1 eV of the edge, that vertical distance falls to zero. The other spin's edge lies about 2.08 eV higher.", "The gap of these bands, 1.62 eV, is well under HSE06's, 2.98, but HSE06 can overstate the gaps of such compounds, so either may be the nearer.", "A check of the slopes at some points suggests that the interpolation makes the electrons about 14% too heavy.", "The remaining notes are on the crystal's structure and ground state.", "The crystal's relaxation moved far from the starting structure.", "Learned potentials relaxed some other structures of this formula and put them higher, and DFT didn't calculate them, so one may still be lower.", "The magnetic order is undecided, since the lowest states are too close to rank with confidence. The spins lie 8.2 Å or more apart and hardly couple, so they would be paramagnetic at all but the lowest temperatures.", "Without a U, the gap in r²SCAN of a compound with moments on an open d shell can be several times too narrow."], "on_the_method": {"known_error": "We have no test on magnets or on bands as narrow as its electrons' and holes', whose masses depend strongly on the functional, and whose real carriers often hop as small polarons."}}, "run_times": {"this_property": ["r²SCAN single point with band energies, 5 runs (34 atoms, 128 k-points, spin-polarised): from 38 s (bands at 3 k-points) to 5.5 min (bands at 320 k-points) on 16 vCPUs, summing to 14 min.", "BoltzTraP2, band interpolation and Boltzmann transport (34 atoms, 14 bands, 80 irreducible k-points): 6 s on 4 vCPUs (AMD EPYC).", "Together these used 3.7 vCPU-hours."]}}